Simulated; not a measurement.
{"formula": "BaCu2Zn", "space_group": "Pmmn", "property": "Bader charges", "method": {"name": "r²SCAN, with Bader's analysis of the density", "program": "our DFT code", "known_error": "In our tests on over 100 crystals, our DFT code's and VASP's mean charges of an element differed by 0.01 e in the median, and by about 0.3 e at most, in perchlorates, where our DFT code's match a calculation with all the electrons."}, "notes": ["A Bader charge is not an oxidation state: in a salt it's usually smaller, and in an alloy it also counts how the atoms share the space.", "Our own script averages the atoms' charges, and gives any maximum of the density on a bond between two like atoms of a non-metal or metalloid to those atoms.", "Electrons between the atoms, as in an electride, count as an atom's unless the density has a maximum there."], "values": {"mean_charges_e": {"Ba": 1.13, "Cu": -0.47, "Zn": -0.19}, "mean_basin_volumes_Å3": {"Ba": 30.9, "Cu": 19.2, "Zn": 20.1}}, "structure": {"origin_choice": 2, "cell": {"a": 4.311, "b": 6.978, "c": 5.946}, "sites": [["Ba", "2a", 0.25, 0.25, 0.1059], ["Cu", "4e", 0.25, 0.0676, 0.5849], ["Zn", "2b", 0.25, 0.75, 0.3983]], "relaxed_in": "r²SCAN", "starting_structure": "a calculated one from the Alexandria database"}, "ground_state": {"method": "r²SCAN", "program": "our DFT code", "energy_above_hull_meV_per_atom": 20, "magnetic_order": "none"}, "notes_on_the_results": {"notes": ["The remaining notes are on the crystal's structure and ground state.", "The crystal lies 20 meV per atom above another structure of this formula, one from Alexandria in space group R-3m."]}, "run_times": {"this_property": ["Our DFT code, r²SCAN single point with Bader charges (8 atoms, 480 k-points): 46 s on 4 vCPUs (Intel Xeon)."]}}